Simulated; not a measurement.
{"formula": "GeTa2O6", "space_group": "Cc", "property": "point defect", "of": {"defect": "Ga on Ge's site"}, "method": {"name": "DD-RSH-CAM supercell at one k-point, with the atoms held where r²SCAN left them after a search in PBEsol, and corrected for its size", "program": "VASP 6.6.1, with our DFT code for the band gap and the permittivities, and pydefect 0.10.1 for the correction", "known_error": "Seventeen donors' levels were 0.19 eV from measured ones on average, but the six deeper than 0.1 eV were 0.4 off and the worst 1.7."}, "notes": ["Charges from +1 to −1 were calculated, in a supercell of 72 atoms whose images lie 10.4 Å apart. There, at one mean-value k-point, away from Γ, VASP relaxed eight defect structures with PBEsol, and then, with r²SCAN, the best at each charge that the defect held. A relaxation stops, often at its first step in the second functional, once it is predicted to gain under 4 meV more in the first or 8 meV in the second, and that gain is counted. One that runs out of steps may have up to 50 meV left. The size correction (after Kumagai and Oba) uses a static permittivity of 20 to 45 by axis.", "Only the nearest neighbours are listed, so longer bonds may be left out.", "The remaining notes are on the crystal's structure and ground state.", "The gap in r²SCAN is typically 20 to 30% too narrow, by our tests."], "caution": "Some of these results are doubtful; see the notes after them.", "structure": {"cell": {"a": 16.9, "b": 4.856, "c": 5.547, "beta": 90.03}, "sites": [["Ge", "4a", 0, 0.1912, 0], ["Ta", "4a", 0.1637, 0.2474, 0.3718], ["Ta", "4a", 0.3268, 0.2544, 0.0341], ["O", "4a", 0.0618, 0.0775, 0.2991], ["O", "4a", 0.1348, 0.4578, 0.6354], ["O", "4a", 0.2103, 0.0627, 0.0495], ["O", "4a", 0.2738, 0.436, 0.3448], ["O", "4a", 0.3502, 0.044, 0.7607], ["O", "4a", 0.4235, 0.4244, 0.0804]], "relaxed_in": "r²SCAN", "starting_structure": "a guess, made by putting other elements into another crystal's structure, and relaxing or resizing it with learned potentials"}, "values": {"host_band_gap_eV": 3.85, "stable_charges": [1, 0, -1], "transition_levels": [{"charges": "+1/0", "above_valence_band_eV": 2.1, "below_conduction_band_eV": 1.75}, {"charges": "0/-1", "above_valence_band_eV": 2.14, "below_conduction_band_eV": 1.71}]}, "ground_state": {"method": "r²SCAN", "program": "our DFT code", "energy_above_hull_meV_per_atom": 18, "magnetic_order": "none"}, "notes_on_the_results": {"notes": ["VASP then ran DD-RSH-CAM on three of the defect's structures and on the perfect cell, with the atoms held. Those are the states that were stable in r²SCAN or might become so, and the hybrid hasn't tested any other charge. The valence-band top is the perfect cell's highest level, moved by r²SCAN's step from its k-point to the true top, and the gap of 3.8 eV is DD-RSH-CAM's by our DFT code. These values leave out spin–orbit coupling, which narrows the ground state's gap by 0.05 eV. DD-RSH-CAM's share of exact exchange falls from 100% at short range to 19% at long range, which is the inverse of the crystal's electronic permittivity, and is half way between at 0.4 Å. Where a band edge is made of d levels whose shell isn't full, DD-RSH-CAM's gap can be far too wide: by 1 to 3 eV in the monoxides from MnO to NiO (Liu et al., 2020, J. Phys.: Condens. Matter 32, 015502). In our tests it is 0.7 eV too wide in TiO₂, whose shell is empty, and in LiCoO₂, whose cobalt has no moment, it is 6.5 eV where HSE06 gives 4.2.", "As the Fermi level rises through the gap, the defect's charge goes from +1 to 0, then −1. (+1/0) lies 2.10 eV above the valence-band top and 1.75 eV below the conduction-band bottom. (0/−1) lies 2.14 eV above the valence-band top and 1.71 eV below the conduction-band bottom.", "Counting from the valence-band top, the study from r²SCAN's energies, in HSE06's gap of 3.3 eV, has (+1/0) at 1.59 eV; (0/−1) at 1.73 eV. That puts (+1/0) 1.71 eV and (0/−1) 1.57 eV below HSE06's conduction-band bottom.", "At a charge of −1, it has 4 O at 2.17 to 2.50 Å, where Ge had 3 O at 1.88 to 2.04 Å, and lies 0.4 Å off the site. At a charge of 0, with one unpaired electron and 62% of the atoms' spin on one Ga, it has 4 O at 1.90 to 2.27 Å, where Ge had 3 O at 1.88 to 2.04 Å, and lies 0.3 Å off the site. At a charge of +1, it has 4 O at 1.78 to 2.12 Å, where Ge had 3 O at 1.88 to 2.04 Å, and lies 0.6 Å off the site.", "The charge 0 is stable by only 0.02 eV, which is within this method's error, so it may not be stable at all."]}, "run_times": {"this_property": ["Our DFT code, r²SCAN DFPT permittivity and Born charges with their ground state (18 atoms, 72 k-points, further k-points of its own for the field's response): 17 s on 16 vCPUs (AMD EPYC).", "Our DFT code, RPA@r²SCAN dielectric matrix at one q-point with its ground state (18 atoms, 6 k-points, 949 empty bands, 150 eV screening cutoff): 65 s on 16 vCPUs (Intel Xeon).", "Our DFT code, DD-RSH-CAM single point (18 atoms, 36 k-points): 86 s on 16 vCPUs (Intel Xeon).", "Our DFT code, DD-RSH-CAM's screened stand-in single point with band energies (18 atoms, 36 k-points, bands at 3 k-points): 58 s on 16 vCPUs (AMD EPYC).", "Our DFT code, r²SCAN single point (18 atoms, 36 k-points): 17 s on 4 vCPUs (Intel Xeon).", "Our DFT code, HSE06 single point with band energies (18 atoms, 36 k-points, bands at 3 k-points): 93 s on 16 vCPUs (Intel Xeon).", "Our DFT code, r²SCAN single point with band energies (18 atoms, 100 k-points, bands at 4 k-points): 64 s on 4 vCPUs (Intel Xeon).", "Our DFT code, r²SCAN DFPT Γ-point phonons, permittivity and Born charges with their ground state (18 atoms, 72 k-points, further k-points of its own for the field's response): 71 s on 16 vCPUs (AMD EPYC).", "pydefect, finite-size charge corrections, 9 runs: 2 to 3 s each on 4 vCPUs, summing to 20 s.", "Its runs, timed or not, include those on the perfect crystal, and the semilocal search for the defect's structures."]}}